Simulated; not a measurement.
{"formula": "RbAu3Se2", "space_group": "P-3m1", "property": "refractive index and optical absorption", "method": {"name": "r²SCAN+rVV10 by independent particles, moved to HSE06's gap, without excitons, local fields, phonons or spin–orbit coupling", "program": "dft", "known_error": "In our tests on 54 crystals with direct gaps over 1.2 eV, it missed the refractive index measured below the gap by 3% on average, while Abbe numbers were about a quarter too high, and absorption near the edge was often only half the measured."}, "notes": ["If p, d or f levels of Au form a band edge, spin–orbit coupling mixes them, which can shrink the spread between polarisations.", "The onsets share the error of HSE06's gap. In our tests on 150 semiconductors to which it gave 1 to 4 eV, HSE06 missed the measured gap by 0.3 eV on average, and was up to about 1 eV too narrow in ionic ones.", "Coordinates of k are in the reciprocal axes of the conventional cell.", "The remaining notes are on the crystal's structure and ground state.", "The gap in r²SCAN+rVV10 is typically 20 to 30% too narrow, by our tests.", "With spin–orbit coupling a gap in r²SCAN+rVV10 is usually too narrow, so it needn't be nearer the real one than the gap without."], "caution": "Some of these results are doubtful; see the notes after them.", "structure": {"cell": {"a": 6.076, "c": 5.223}, "sites": [["Rb", "1a", 0, 0, 0], ["Au", "3f", 0.5, 0, 0.5], ["Se", "2d", "1/3", "2/3", 0.1691]], "relaxed_in": "r²SCAN+rVV10", "starting_structure": "a measured one from the Crystallography Open Database"}, "values": {"refractive_index_at_long_wavelengths": 2.64, "electronic_permittivity": 6.96, "refractive_index_at_589_nm": 2.97, "refractive_index_at_589_nm_by_polarisation": {"across c": 3.07, "along c": 2.76}, "birefringence_at_long_wavelengths": 0.145, "birefringence_at_589_nm": 0.309, "abbe_number": null, "onset_of_direct_absorption_at_1_per_μm_eV": 2.55, "onset_above_band_gap_eV": 0.6, "onset_of_direct_absorption_at_10_per_μm_eV": 2.72, "direct_absorption_at_589_nm_per_μm": 0, "efficiency_of_an_ideal_solar_cell_0.5_μm_thick_by_direct_absorption_percent": 8.3}, "ground_state": {"method": "r²SCAN+rVV10", "program": "dft", "energy_above_hull_meV_per_atom": 24, "magnetic_order": "none"}, "notes_on_the_results": {"notes": ["Every transition is moved up by 0.51 eV, which makes the least direct gap 2.55 eV, as in HSE06. The band gap in HSE06 is 1.94 eV, and without phonons nothing is absorbed between the two.", "The transition across r²SCAN+rVV10's least direct gap, at a point near k = (0, 0, 0.17), is allowed: its Kane energy 2|p|²/m is 4.34 eV, as a mean over polarisations (6.5 across c and 0.00 along c). That is summed over the 2 transitions within about 0.03 eV of the lowest.", "Some polarisation reaches 1 per μm at 2.55 eV, and at 2.68 eV all of them do, a spread of 0.14 eV. By axis, it is first reached at 2.55 eV across c and 2.68 eV along c.", "Up to 10 eV, the mean ε₂, smoothed, has peaks of 9.8 at 3.4 eV, 9.8 at 5.6 eV and 4.2 at 8.4 eV.", "The mean index rises by 0.5338 from 656 to 486 nm, for an Abbe number of 3.7, which doesn't count, since the crystal absorbs at or near those wavelengths.", "Sunlight (AM1.5G) offers 15.9 mA/cm² above the band gap of 1.94 eV, of which a film 500 nm thick on a mirror, with no reflection at its front, absorbs 5.6 by direct transitions. With only the radiative loss of a perfect absorber with that gap, a film's efficiency would be 8.3%. With so indirect a gap a real film also absorbs with a phonon's help, as silicon does, and could be far more efficient.", "Spin–orbit coupling, which is left out, narrows the least direct gap by 0.27 eV, and may move the onsets by as much."]}, "run_times": {"this_property": ["HSE06 single point with band energies (6 atoms, 80 k-points, bands at 5 k-points): 29 s on 16 vCPUs (AMD EPYC).", "r²SCAN+rVV10 single point with independent-particle optics, 2 runs (6 atoms, 150 k-points): 11 s (1 k-point for the optics, 12 empty bands) and 4.5 min (31 empty bands) on 4 vCPUs (AMD EPYC).", "Together these used 26 vCPU-minutes."]}}